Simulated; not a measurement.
{"formula": "HfPdAuIn", "space_group": "F-43m", "property": "relaxed structure and formation energy", "method": {"name": "r²SCAN", "program": "our DFT code", "known_error": "On alloys and other crystals with few anions or none in our tests, it missed measured formation enthalpies by 0.05 eV per atom and volumes by 1.5% on average. Its competing phases and elements may have used any of our builds. Put on one zero, their energies agreed within 0.13 meV per atom in nine of ten, but about one magnetic run in fifty ended in another state."}, "notes": ["A learned potential took the relaxation's first steps, and DFT finished it. No distortion of lower symmetry was looked for, except any that an order of spins or orbitals brings, so the crystal may be unstable against one.", "The values with spin–orbit coupling rest on a further run, with no atom moved. All the others leave it out. In our tests on six compounds, our DFT code and VASP differed by 0.01 eV per atom on average in the coupling's effect on the formation energy.", "The hull is built from a list of measured and predicted phases of these elements, in the same method. Most of those were relaxed by a learned potential and then loosely by DFT, which in a few left the potential's cell as it was.", "In our tests the cohesive energies of 22 transition metals missed by 0.4 eV per atom on average, and a compound carries its elements' errors in proportion.", "The states at the Fermi level are averaged over about 0.1 eV.", "Our list of phases has no other structure of this formula, so none was compared."], "structure": {"cell": {"a": 6.639}, "sites": [["Hf", "4a", 0, 0, 0], ["Pd", "4c", 0.25, 0.25, 0.25], ["Au", "4d", 0.75, 0.75, 0.75], ["In", "4b", 0.5, 0.5, 0.5]], "relaxed_in": "r²SCAN", "before_relaxation": {"source": "a calculated one from the Alexandria database", "space_group": "F-43m", "cell": {"a": 6.685}, "sites": [["Hf", "4a", 0, 0, 0], ["Pd", "4c", 0.25, 0.25, 0.25], ["Au", "4d", 0.75, 0.75, 0.75], ["In", "4b", 0.5, 0.5, 0.5]]}}, "values": {"formation_energy_eV_per_atom": -0.589, "energy_above_hull_meV_per_atom": 68, "cohesive_energy_eV_per_atom": 4.66, "band_gap_eV": 0.0, "states_at_fermi_level_per_eV_per_atom": 0.39, "unenhanced_sommerfeld_coefficient_mJ_per_K2_per_mol_of_atoms": 0.91, "density_g_per_cm3": 13.55, "volume_Å3_per_atom": 18.29, "magnetic_order": "none", "formation_energy_with_spin_orbit_eV_per_atom": -0.601, "band_gap_with_spin_orbit_eV": 0.0, "states_at_fermi_level_with_spin_orbit_per_eV_per_atom": 0.39, "dimensions_of_bonding": 3, "is_polar": false, "nearest_neighbours_Å": {"Hf–Au": 2.87, "Hf–Pd": 2.87, "Pd–In": 2.87}, "neighbours": {"Hf": "4 Pd at 2.87 Å, 4 Au at 2.87 Å and 6 In at 3.32 Å", "Pd": "4 Hf at 2.87 Å, 4 In at 2.87 Å and 6 Au at 3.32 Å", "Au": "4 Hf at 2.87 Å, 4 In at 2.87 Å and 6 Pd at 3.32 Å", "In": "4 Pd at 2.87 Å, 4 Au at 2.87 Å and 6 Hf at 3.32 Å"}, "lowest_mixture_of_other_formulas": [{"formula": "HfPdAu", "space_group": "I4mm", "share_of_atoms": 0.45, "formation_energy_eV_per_atom": -0.807, "structure_is_from": "OQMD"}, {"formula": "HfAuIn", "space_group": "F-43m", "share_of_atoms": 0.3, "formation_energy_eV_per_atom": -0.514, "structure_is_by_analogy": true}, {"formula": "Pd2In3", "space_group": "P-3m1", "share_of_atoms": 0.25, "formation_energy_eV_per_atom": -0.556, "structure_is_from": "the Materials Project"}], "energy_above_that_mixture_meV_per_atom": 68}, "notes_on_the_results": {"notes": ["The formation energy is relative to hcp Hf, fcc Pd (ferromagnetic in r²SCAN, unlike the real metal; the moments lower that metal by about 10 meV per Pd atom), fcc Au and tetragonal In.", "No lower state came from starting with parallel or opposed spins."]}, "run_times": {"relaxation_and_ground_state": ["The learned potential PET-MAD, first guess at the structure, which DFT may not use (4 atoms): 11 s on 4 vCPUs (AMD EPYC).", "Our DFT code, r²SCAN single point, 8 runs: from 5 s (4 atoms, 432 k-points, light settings) to 19 s (8 atoms, 256 k-points, spin-polarised, light settings) on 4 vCPUs (AMD EPYC), summing to 74 s.", "Our DFT code, r²SCAN relaxation, 2 runs (4 atoms, 4 steps): 7 s (8×8×8 k-mesh) and 20 s (14×14×14 k-mesh) on 4 vCPUs (AMD EPYC).", "Our DFT code, r²SCAN single point with band energies (4 atoms, 9×9×9 k-mesh, bands at 108 k-points): 11 s on 4 vCPUs (AMD EPYC).", "Our DFT code, r²SCAN single point with density of states (4 atoms, 12×12×12 k-mesh): 14 s on 4 vCPUs (AMD EPYC).", "Our DFT code, r²SCAN+SOC single point with density of states (4 atoms, 12×12×12 k-mesh): 14 s on 16 vCPUs (AMD EPYC).", "Together these used 13 vCPU-minutes."]}}